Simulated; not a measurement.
{"formula": "CaMgSn2Se4", "space_group": "P2/m", "property": "effective masses", "method": {"name": "r²SCAN+rVV10 without spin–orbit coupling or phonons, as the bare bands' conductivity masses, averaged over each edge's carriers at 300 K", "program": "The DFT code and BoltzTraP2 26.3.1", "known_error": "In our tests against HSE06 with spin–orbit coupling, r²SCAN's mean masses were 8% off for the electrons of 12 semiconductors and 13% off for the holes of nine, which were mostly too light."}, "notes": ["A carrier's mass is the harmonic mean over directions.", "The distance to the next band is the least at one k-point, among the states within 0.1 eV of the edge.", "Spin–orbit coupling on its heavy atoms can change the masses markedly.", "Coordinates of k are in the reciprocal axes of the conventional cell."], "caution": "The crystal's structure or ground state is in some doubt; see the notes after the results.", "values": {"electron_mass_mₑ": 0.28, "electron_masses_by_direction_mₑ": {"at 2° from the normal to the bc plane": 0.22, "at 2° from c": 0.27, "along b": 0.39}, "electron_density_of_states_mass_mₑ": 0.31, "effective_density_of_conduction_states_at_300_K_per_cm3": 4.3e+18, "conduction_bottom_at": "zone-boundary point k = (0.5, 0.5, 0)", "distance_to_the_next_conduction_band_eV": 0.92, "hole_mass_mₑ": 0.28, "hole_masses_by_direction_mₑ": {"at 2° from the normal to the ab plane": 0.2, "along b": 0.34, "at 2° from a": 0.35}, "hole_density_of_states_mass_mₑ": 0.27, "effective_density_of_valence_states_at_300_K_per_cm3": 3.5e+18, "valence_top_at": "zone-boundary point k = (0, 0, 0.5)", "distance_to_the_next_valence_band_eV": 1.26}, "structure": {"cell": {"a": 7.178, "b": 4.136, "c": 7.248, "beta": 109.24}, "sites": [["Ca", "1a", 0, 0, 0], ["Mg", "1e", 0.5, 0.5, 0], ["Sn", "1f", 0, 0.5, 0.5], ["Sn", "1g", 0.5, 0, 0.5], ["Se", "2m", 0.2669, 0, 0.7709], ["Se", "2n", 0.2547, 0.5, 0.2354]], "relaxed_in": "r²SCAN+rVV10", "starting_structure": "a calculated one from the Alexandria database"}, "ground_state": {"method": "r²SCAN+rVV10", "program": "dft", "energy_above_hull_meV_per_atom": 94, "magnetic_order": "none"}, "notes_on_the_results": {"notes": ["The remaining notes are on the crystal's structure and ground state.", "At its size, the gap in r²SCAN+rVV10 is typically 20 to 40% too narrow, by our tests, and can be under half the real one."]}, "run_times": {"this_property": ["r²SCAN+rVV10 single point with band energies, 5 runs (8 atoms, 120 k-points): from 8 s (bands at 78 k-points) to 15 s (bands at 267 k-points) on 16 vCPUs (AMD EPYC), summing to 61 s.", "r²SCAN+rVV10 single point with band energies (8 atoms, 120 k-points, bands at 19 k-points): 14 s on 4 vCPUs (AMD EPYC).", "BoltzTraP2, band interpolation and Boltzmann transport (8 atoms, 2 bands, 585 irreducible k-points): 26 s on 4 vCPUs (AMD EPYC).", "Together these used 19 vCPU-minutes."]}}